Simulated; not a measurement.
{"formula": "KAgMn2Br6", "space_group": "C2/c", "property": "magnetic ground state among collinear orders", "method": {"name": "r²SCAN+U+rVV10 (U = 1.7 eV on Mn)", "program": "dft", "known_error": "On oxides and halides with a U in our tests, it told rightly whether a magnet has a net moment or is an antiferromagnet in 158 of 184, missed measured ordered moments by 0.3 μB on average, and gave an order to 10 of 11 that really have none. Its competing phases and elements may have used any of our builds. Put on one zero, their energies agreed within 0.13 meV per atom in nine of ten, but about one magnetic run in fifty ended in another state."}, "notes": ["The moments are spins alone, and a site's is that within a sphere whose radius is about 0.4 of its atom's shortest bond.", "In our tests on five chlorides and bromides, the gap in r²SCAN with a U was up to 1.5 eV too narrow."], "caution": "Some of these results are doubtful; see the notes after them.", "structure": {"cell": {"a": 14.282, "b": 12.227, "c": 7.75, "beta": 110.48}, "sites": [["K", "4e", 0, 0.1433, 0.25], ["Ag", "4e", 0, 0.7809, 0.25], ["Mn", "8f", 0.1886, 0.4349, 0.2274], ["Br", "8f", 0.1251, 0.0613, 0.6566], ["Br", "8f", 0.1401, 0.2559, 0.0649], ["Br", "8f", 0.121, 0.4117, 0.4932]], "relaxed_in": "r²SCAN+U+rVV10 (U = 1.7 eV on Mn)", "starting_structure": "a calculated one from the Alexandria database"}, "values": {"magnetic_order": "antiferromagnetic", "kind_of_order_is_decided_in_this_method": true, "net_moment_μB_per_formula_unit": 0.0, "site_moments_μB": {"Mn": [4.42, -4.42]}, "list_of_orders": [{"order": "the ground state's order (spins opposed in all of the Mn–Mn pairs at 4.19 Å, none at 5.52 Å, all at 5.54 Å and all at 6.02 Å)", "energy_meV_per_magnetic_atom": -12.9}, {"order": "spins opposed in all of the Mn–Mn pairs at 4.19 Å, all at 5.52 Å, none at 5.54 Å and none at 6.02 Å", "energy_meV_per_magnetic_atom": -12.8}, {"order": "spins opposed in all of the Mn–Mn pairs at 4.19 Å, all at 5.52 Å, none at 5.54 Å and all at 6.02 Å", "energy_meV_per_magnetic_atom": -12.6}, {"order": "spins opposed in all of the Mn–Mn pairs at 4.19 Å, none at 5.52 Å, all at 5.54 Å and none at 6.02 Å", "energy_meV_per_magnetic_atom": -12.5}, {"order": "parallel spins", "energy_meV_per_magnetic_atom": 0}]}, "ground_state": {"method": "r²SCAN+U+rVV10", "program": "dft", "energy_above_hull_meV_per_atom": 95}, "notes_on_the_results": {"notes": ["By their coarse meshes of k-points, the list's energies can be several meV off.", "The crystal's relaxation moved far from the starting structure.", "Spins are opposed in all of the Mn–Mn pairs at 4.19 Å and in none at 5.52 Å. The spins form alternating (001) layers, 3.6 Å apart.", "This is the lowest state found from 14 collinear starts. The list's distances and energies, per Mn, are from rougher runs with fewer k-points, on the structure relaxed from parallel spins. With the full k-points, and relaxed only where that promised a gain, this state lies 12.8 meV per Mn below parallel spins. Relaxing this order promised next to no gain, so its structure is the one to which the parallel start relaxed. The list leaves out further states, from −6.6 up."]}}